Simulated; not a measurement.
{"formula": "NaCuZrS3", "space_group": "Cmcm", "property": "elastic stiffness", "method": {"name": "r²SCAN, from the stresses under strains of about 1% with the atoms relaxed, at 0 K", "program": "dft", "known_error": "In our tests of r²SCAN on semiconductors and insulators without moments, the bulk modulus was typically 6% from the measured one (167 crystals), and the shear modulus 4%, mostly too high (57)."}, "notes": ["The constants are the independent ones, in Voigt's notation, with x along a and y in the plane of a and b.", "The first three moduli are a polycrystal's, as Hill's means of Reuss's and Voigt's bounds, and they give the sound speeds and the Debye temperature. The hydrostatic bulk modulus is a single crystal's, in the limit of zero pressure. The minimum conductivity is Cahill's estimate of what vibrations alone would carry in the same solid fully disordered, at high temperature, and isn't the crystal's.", "An elastically stable crystal can still have unstable vibrations.", "The remaining notes are on the crystal's structure and ground state.", "r²SCAN puts Cu's and Ag's filled d levels too high, so such a compound's gap is typically 0.6 to 1.1 eV too narrow, and can close."], "caution": "Some of these results are doubtful; see the notes after them.", "values": {"bulk_modulus_GPa": 47.2, "shear_modulus_GPa": 18.5, "young_modulus_GPa": 49.1, "poisson_ratio": 0.33, "elastically_stable": true, "elastic_constants_GPa": {"C11": 142, "C12": 18.8, "C13": 20.3, "C22": 57.1, "C23": 18.2, "C33": 152, "C44": 1.4, "C55": 38.0, "C66": 19.0}, "density_g_per_cm3": 3.87, "hydrostatic_bulk_modulus_GPa": 42.7, "bulk_modulus_bounds_GPa": [42.7, 51.7], "shear_modulus_bounds_GPa": [5.8, 31.2], "universal_anisotropy_index": 22, "bulk_over_shear_modulus": 2.55, "young_moduli_along_x_y_z_GPa": [134, 53.0, 144], "linear_compressibilities_along_x_y_z_per_TPa": [4.5, 14.7, 4.23], "longitudinal_sound_speed_km_per_s": 4.31, "transverse_sound_speed_km_per_s": 2.19, "mean_sound_speed_km_per_s": 2.45, "debye_temperature_K": 271, "minimum_lattice_thermal_conductivity_W_per_m_K": 0.67}, "structure": {"cell": {"a": 3.704, "b": 12.969, "c": 9.782}, "sites": [["Na", "4c", 0, 0.2501, 0.25], ["Cu", "4c", 0, 0.5302, 0.25], ["Zr", "4a", 0, 0, 0], ["S", "4c", 0, 0.9229, 0.25], ["S", "8f", 0, 0.3693, 0.5604]], "relaxed_in": "r²SCAN", "starting_structure": "a calculated one from the Materials Project"}, "ground_state": {"method": "r²SCAN", "program": "dft", "energy_above_hull_meV_per_atom": 0, "magnetic_order": "none"}, "notes_on_the_results": {"notes": ["The crystal is so anisotropic that its polycrystal's shear modulus, and what follows from that, is only a rough guide.", "Its softest strain costs so little that a small error could make it unstable, so the shear modulus, and all that follows from that, is rough."]}, "run_times": {"this_property": ["r²SCAN relaxation in a fixed cell for the elastic constants, 7 runs (12 atoms, 288 k-points): from 12 s (2 steps) to 44 s (5 steps) on 16 vCPUs (AMD EPYC), summing to 3.6 min.", "r²SCAN single point for the elastic constants (12 atoms, 288 k-points): 30 s on 4 vCPUs (AMD EPYC).", "Together these used 59 vCPU-minutes."]}}